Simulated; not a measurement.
{"formula": "Bi3InS6", "space_group": "Cmc2_1", "property": "Raman spectrum", "method": {"name": "harmonic modes at Γ, from force constants by displacements in r²SCAN+rVV10, and Born charges and Raman tensors by perturbation theory in r²SCAN, with Placzek's formula for a powder's areas at 532 nm and 300 K, off resonance", "program": "The DFT code, with our own scripts for the modes, their symmetries and their areas", "known_error": "In our tests on 40 insulators, half of 110 measured Raman lines were met within 1.4%, and nine in ten within 7%; the line of largest area was the one that is measured strongest in 8 of 10 crystals (whose spectra we took from memory), and no efficiency was set against a measured one."}, "notes": ["Strongest means of largest area. Widths aren't calculated, and a narrow line may stand taller.", "Only a few kinds of bond are examined in naming a mode's motion, so it may also stretch others.", "The vibrations are calculated without spin–orbit coupling, which can shift them with such heavy atoms.", "Stability away from Γ wasn't calculated.", "The remaining notes are on the crystal's structure and ground state.", "Without spin–orbit coupling, the gap in r²SCAN+rVV10 of a compound of Pb, Bi or Po can be far wider than the real one, as it is in PbTe and Bi₂Te₃.", "With spin–orbit coupling a gap in r²SCAN+rVV10 is usually too narrow, so it needn't be nearer the real one than the gap without."], "caution": "Some of these results are doubtful; see the notes after them.", "values": {"lines_allowed_by_symmetry": 57, "strongest_line_cm-1": 203, "strongest_line_percent_of_area": 13, "strongest_line_efficiency_1e-9_per_cm_per_sr": 2000, "total_efficiency_1e-9_per_cm_per_sr": 16000, "lines": [{"frequency_cm-1": 22, "symmetry": "A2", "area_percent_of_strongest": null, "kinetic_energy_and_motion": "Bi 95%"}, {"frequency_cm-1": 25, "symmetry": "B1", "area_percent_of_strongest": null, "kinetic_energy_and_motion": "Bi 93%"}, {"frequency_cm-1": 28, "symmetry": "B2", "area_percent_of_strongest": null, "kinetic_energy_and_motion": "Bi 90%"}, {"frequency_cm-1": 33, "symmetry": "A2", "area_percent_of_strongest": null, "kinetic_energy_and_motion": "Bi 97%"}, {"frequency_cm-1": 35, "symmetry": "A1", "area_percent_of_strongest": null, "kinetic_energy_and_motion": "Bi 92%"}, {"frequency_cm-1": 41, "symmetry": "A1", "area_percent_of_strongest": null, "kinetic_energy_and_motion": "Bi 93%"}, {"frequency_cm-1": 53, "symmetry": "B2", "area_percent_of_strongest": 3, "kinetic_energy_and_motion": "Bi 74%, In 20%"}, {"frequency_cm-1": 53, "symmetry": "A2", "area_percent_of_strongest": "<1", "kinetic_energy_and_motion": "In 48%, Bi 41%"}, {"frequency_cm-1": 54, "symmetry": "B1", "area_percent_of_strongest": 6, "kinetic_energy_and_motion": "Bi 47%, In 37%, S 16%"}, {"frequency_cm-1": 60, "symmetry": "A1", "area_percent_of_strongest": 36, "kinetic_energy_and_motion": "In 50%, Bi 35%, S 15%"}, {"frequency_cm-1": 60, "symmetry": "B1", "area_percent_of_strongest": 19, "kinetic_energy_and_motion": "Bi 73%, S 23%"}, {"frequency_cm-1": 68, "symmetry": "A2", "area_percent_of_strongest": 5, "kinetic_energy_and_motion": "Bi 96%"}, {"frequency_cm-1": 75, "symmetry": "B2", "area_percent_of_strongest": 6, "kinetic_energy_and_motion": "Bi 55%, In 27%, S 18%"}, {"frequency_cm-1": 78, "symmetry": "B2", "area_percent_of_strongest": 3, "kinetic_energy_and_motion": "In 50%, Bi 34%, S 16%"}, {"frequency_cm-1": 82, "symmetry": "B2", "area_percent_of_strongest": 25, "kinetic_energy_and_motion": "Bi 86%"}, {"frequency_cm-1": 84, "symmetry": "A2", "area_percent_of_strongest": 47, "kinetic_energy_and_motion": "Bi 59%, In 24%, S 17%"}, {"frequency_cm-1": 87, "symmetry": "A1", "area_percent_of_strongest": 17, "kinetic_energy_and_motion": "Bi 37%, In 35%, S 28%; shifts InS₄ groups"}, {"frequency_cm-1": 100, "symmetry": "B1", "area_percent_of_strongest": 2, "kinetic_energy_and_motion": "S 58%, Bi 24%, In 18%"}, {"frequency_cm-1": 104, "symmetry": "A1", "area_percent_of_strongest": 9, "kinetic_energy_and_motion": "Bi 68%, In 19%"}, {"frequency_cm-1": 114, "symmetry": "B1", "area_percent_of_strongest": 12, "kinetic_energy_and_motion": "S 90%; stretches Bi–S"}, {"frequency_cm-1": 116, "symmetry": "B1", "area_percent_of_strongest": 5, "kinetic_energy_and_motion": "Bi 79%"}, {"frequency_cm-1": 121, "symmetry": "A1", "area_percent_of_strongest": 10, "kinetic_energy_and_motion": "Bi 83%"}, {"frequency_cm-1": 126, "symmetry": "B2", "area_percent_of_strongest": 7, "kinetic_energy_and_motion": "Bi 51%, S 32%, In 17%"}, {"frequency_cm-1": 130, "symmetry": "A1", "area_percent_of_strongest": 14, "kinetic_energy_and_motion": "S 89%; stretches Bi–S"}, {"frequency_cm-1": 141, "symmetry": "A1", "area_percent_of_strongest": 18, "kinetic_energy_and_motion": "S 83%; stretches Bi–S"}, {"frequency_cm-1": 146, "symmetry": "B2", "area_percent_of_strongest": 15, "kinetic_energy_and_motion": "S 57%, Bi 29%; stretches Bi–S"}, {"frequency_cm-1": 147, "symmetry": "A2", "area_percent_of_strongest": 11, "kinetic_energy_and_motion": "S 96%; turns InS₄ groups"}, {"frequency_cm-1": 152, "symmetry": "A2", "area_percent_of_strongest": 2, "kinetic_energy_and_motion": "S 97%; stretches Bi–S"}, {"frequency_cm-1": 154, "symmetry": "B2", "area_percent_of_strongest": 48, "kinetic_energy_and_motion": "S 90%; stretches Bi–S"}, {"frequency_cm-1": 159, "symmetry": "B1", "area_percent_of_strongest": 13, "kinetic_energy_and_motion": "S 94%; stretches Bi–S"}, {"frequency_cm-1": 162, "symmetry": "A2", "area_percent_of_strongest": 2, "kinetic_energy_and_motion": "S 96%; stretches Bi–S"}, {"frequency_cm-1": 166, "symmetry": "A1", "area_percent_of_strongest": 12, "kinetic_energy_and_motion": "S 89%; stretches Bi–S"}, {"frequency_cm-1": 166, "symmetry": "A2", "area_percent_of_strongest": 9, "kinetic_energy_and_motion": "S 96%; stretches Bi–S"}, {"frequency_cm-1": 169, "symmetry": "B2", "area_percent_of_strongest": 5, "kinetic_energy_and_motion": "S 95%; stretches Bi–S"}, {"frequency_cm-1": 183, "symmetry": "B2", "area_percent_of_strongest": 12, "kinetic_energy_and_motion": "S 98%; stretches Bi–S"}, {"frequency_cm-1": 190, "symmetry": "A1", "area_percent_of_strongest": 59, "kinetic_energy_and_motion": "S 95%; stretches Bi–S"}, {"frequency_cm-1": 191, "symmetry": "B1", "area_percent_of_strongest": 1, "kinetic_energy_and_motion": "S 98%; turns InS₄ groups"}, {"frequency_cm-1": 196, "symmetry": "B1", "area_percent_of_strongest": 34, "kinetic_energy_and_motion": "S 99%; stretches Bi–S"}, {"frequency_cm-1": 203, "symmetry": "A1", "area_percent_of_strongest": 100, "kinetic_energy_and_motion": "S 96%; stretches Bi–S"}, {"frequency_cm-1": 208, "symmetry": "A2", "area_percent_of_strongest": "<1", "kinetic_energy_and_motion": "S 98%; stretches Bi–S"}, {"frequency_cm-1": 211, "symmetry": "A1", "area_percent_of_strongest": 17, "kinetic_energy_and_motion": "S 92%; stretches Bi–S"}, {"frequency_cm-1": 214, "symmetry": "A2", "area_percent_of_strongest": 4, "kinetic_energy_and_motion": "S 97%; stretches Bi–S"}, {"frequency_cm-1": 221, "symmetry": "B2", "area_percent_of_strongest": 19, "kinetic_energy_and_motion": "S 95%; stretches Bi–S"}, {"frequency_cm-1": 229, "symmetry": "B1", "area_percent_of_strongest": 5, "kinetic_energy_and_motion": "S 98%; stretches Bi–S"}, {"frequency_cm-1": 246, "symmetry": "B1", "area_percent_of_strongest": 2, "kinetic_energy_and_motion": "S 92%; stretches Bi–S"}, {"frequency_cm-1": 249, "symmetry": "B2", "area_percent_of_strongest": 7, "kinetic_energy_and_motion": "S 94%; stretches Bi–S"}, {"frequency_cm-1": 278, "symmetry": "A1", "area_percent_of_strongest": 5, "kinetic_energy_and_motion": "S 96%; stretches Bi–S"}, {"frequency_cm-1": 280, "symmetry": "A2", "area_percent_of_strongest": 10, "kinetic_energy_and_motion": "S 96%; stretches Bi–S"}, {"frequency_cm-1": 290, "symmetry": "A1", "area_percent_of_strongest": 8, "kinetic_energy_and_motion": "S 85%, In 15%; stretches In–S antisymmetrically"}, {"frequency_cm-1": 291, "symmetry": "B2", "area_percent_of_strongest": 2, "kinetic_energy_and_motion": "S 96%; stretches Bi–S"}, {"frequency_cm-1": 295, "symmetry": "A2", "area_percent_of_strongest": "<1", "kinetic_energy_and_motion": "S 88%; stretches In–S antisymmetrically"}, {"frequency_cm-1": 296, "symmetry": "B2", "area_percent_of_strongest": 20, "kinetic_energy_and_motion": "S 87%; stretches In–S antisymmetrically"}, {"frequency_cm-1": 298, "symmetry": "B1", "area_percent_of_strongest": 15, "kinetic_energy_and_motion": "S 91%; stretches In–S antisymmetrically"}, {"frequency_cm-1": 309, "symmetry": "A1", "area_percent_of_strongest": 63, "kinetic_energy_and_motion": "S 100%; stretches In–S symmetrically"}, {"frequency_cm-1": 316, "symmetry": "B2", "area_percent_of_strongest": 4, "kinetic_energy_and_motion": "S 100%; stretches In–S symmetrically"}, {"frequency_cm-1": 335, "symmetry": "B2", "area_percent_of_strongest": "<1", "kinetic_energy_and_motion": "S 83%, In 17%; stretches In–S antisymmetrically"}, {"frequency_cm-1": 337, "symmetry": "A1", "area_percent_of_strongest": 25, "kinetic_energy_and_motion": "S 81%, In 19%; stretches In–S antisymmetrically"}], "optical_modes_by_where_symmetry_allows_them": {"Raman": "13A2", "Raman and infrared": "16A1 + 12B1 + 16B2"}, "mean_electronic_permittivity": 11.2}, "structure": {"cell": {"a": 11.064, "b": 13.673, "c": 6.662}, "sites": [["Bi", "4a", 0, 0.0997, 0], ["Bi", "8b", 0.1879, 0.3968, 0.0693], ["In", "4a", 0, 0.3024, 0.6058], ["S", "4a", 0, 0.2775, 0.2459], ["S", "4a", 0, 0.4632, 0.7747], ["S", "8b", 0.1617, 0.03, 0.2828], ["S", "8b", 0.1707, 0.2299, 0.7981]], "relaxed_in": "r²SCAN+rVV10", "starting_structure": "a calculated one from the Alexandria database"}, "ground_state": {"method": "r²SCAN+rVV10", "program": "dft", "energy_above_hull_meV_per_atom": 61, "magnetic_order": "none"}, "notes_on_the_results": {"notes": ["Its lines under 50 cm⁻¹ aren't counted among the strongest, in the shares or in the efficiencies. They lie close to the laser's own line, and their areas go nearly as the inverse square of an unsure frequency. As calculated, and in percent of the strongest line above 50 cm⁻¹, those areas are 45 at 22, 346 at 25, 291 at 28, 150 at 33, 318 at 35 and 66 at 41 cm⁻¹.", "In the vibration at 203 cm⁻¹, with the largest move of an atom taken as 0.1 Å, the first-order changes of length include 0.00 to +0.02 Å for In–S (2.42 to 2.49 Å long, and changing most at 2.47) and −0.07 to +0.07 Å for Bi–S (2.72 to 3.14 Å long, and changing most at 2.93).", "For the three strongest lines above 50 cm⁻¹, the sites with at least 15% of the kinetic energy are: S1 (57%) and S4 (25%) in the A1 line at 203 cm⁻¹; S4 (40%), S1 (36%) and S2 (20%) in the A1 line at 309 cm⁻¹; S3 (72%) in the A1 line at 190 cm⁻¹. An element's sites are numbered in the structure's order.", "With a least direct gap of only 1.85 eV in r²SCAN+rVV10, the Raman strengths are rough, and in our test a gap of 1.2 eV gave ZnO the wrong strongest line. They grow fast as a gap narrows, so any error in the gap shows in them, and a laser of 2.33 eV that is near the real gap, or above it, gives other strengths, by resonance.", "Polar modes are given at their transverse frequencies, with only the Raman area that is scattered within about 15 cm⁻¹ of those. Their longitudinal and oblique waves scatter at other frequencies, up to 348 cm⁻¹, and are left out of the lines, the total and the shares."]}, "run_times": {"this_property": ["r²SCAN+rVV10 finite-difference Γ-point phonons with their ground state (20 atoms, 32 k-points): 3.7 min on 16 vCPUs (Intel Xeon).", "r²SCAN DFPT permittivity and Born charges with their ground state (20 atoms, 32 k-points, further k-points of its own for the field's response): 59 s on 16 vCPUs (AMD EPYC).", "r²SCAN DFPT Raman tensors and χ⁽²⁾ with their ground state (20 atoms, 36 k-points, 150-point k-mesh for the density and further k-points of its own for the field's response): 16 min on 16 vCPUs (Intel Xeon).", "Together these used 5.6 vCPU-hours."]}}